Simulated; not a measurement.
{"formula": "TiC", "space_group": "Fm-3m", "property": "relaxed structure and ground state", "method": {"name": "PBEsol", "program": "dft", "in_general": "The crystal is relaxed with density functional theory in a plane-wave PAW code, using PBEsol, a GGA functional, with spin. DFT starts from a learned potential's guess (PET-MAD or PET-OMat) where that lies near the starting structure, and from the starting structure too where the guess goes far. A few collinear magnetic orders are tried wherever a moment survives, and the relaxation keeps the starting symmetry unless such an order lowers it. All this is at 0 K, for perfectly ordered crystals, without zero-point energy, spin–orbit coupling, a Hubbard U or long-range dispersion forces."}, "values": {"volume_Å3_per_atom": 9.89, "density_g_per_cm3": 5.03, "formation_energy_eV_per_atom": -0.909, "band_gap_eV": 0.0, "magnetic_order": "none"}, "structure": {"cell": {"a": 4.293}, "sites": [["Ti", "4a", 0, 0, 0], ["C", "4b", 0.5, 0.5, 0.5]], "relaxed_in": "PBEsol", "starting_structure": "a measured one from the Crystallography Open Database", "before_relaxation": {"space_group": "Fm-3m", "cell": {"a": 4.328}, "sites": [["Ti", "4a", 0, 0, 0], ["C", "4b", 0.5, 0.5, 0.5]]}}, "measured": ["Measured at an unlisted temperature: a = 4.328 Å (Acta Chemica Scandinavica A 32, 89, 1978; COD 9012564). The relaxed volume is 2.4% smaller."], "notes_on_the_results": {"notes": ["Relaxed TiC: space group Fm-3m, 2 atoms in the primitive cell, 9.89 Å³ per atom, 5.03 g/cm³", "Neighbours: Ti has 6 C at 2.15 Å and 12 Ti at 3.04 Å [TiC₆ octahedron]. C has 6 Ti at 2.15 Å.", "Formation energy: −0.909 eV per atom, from ω-Ti (space group P6/mmm; PBEsol puts this form 14 meV per atom lower than hcp Ti) and graphite (space group P6_3/mmc).", "Magnetism: no moments. No lower state came from starting with parallel spins.", "Band gap (PBEsol): none, so it is a metal. Its electrons could fill whole bands, but these overlap the next by at least 1.09 eV. The density of states at the Fermi level, averaged over about 0.1 eV, is 0.14 per eV per atom."]}, "run_times": {"this_calculation": ["PBEsol single point, 4 runs (2 atoms): from 1 s (432 k-points, spin-polarised) to 2 s (14×14×14 k-mesh, spin-polarised, light settings) on 4 vCPUs (AMD EPYC), summing to 5 s.", "PBEsol relaxation, 2 runs (2 atoms): 3 s (16×16×16 k-mesh, 5 steps) and 3 s (22×22×22 k-mesh, 3 steps) on 4 vCPUs (AMD EPYC).", "PBEsol single point with band energies (2 atoms, 13×13×13 k-mesh, bands at 332 k-points): 2 s on 4 vCPUs (AMD EPYC).", "Together these used 52 vCPU-seconds."]}}